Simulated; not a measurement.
{"formula": "Cs2SnSbH", "space_group": "P2_1/m", "property": "band gap", "method": {"name": "HSE06, without phonons or spin–orbit coupling, but for the values that name the coupling", "program": "dft", "known_error": "In our tests on 150 semiconductors to which it gave 1 to 4 eV, HSE06 missed the measured gap by 0.3 eV on average, and was up to about 1 eV too narrow in ionic ones."}, "notes": ["HSE06's band edges were sought on its k-mesh, at points where the ground state's bands lie at or near their edges, and where its own levels pointed to a narrower gap. So a place that symmetry doesn't fix is usually taken from those bands, and is only rough.", "The change that spin–orbit coupling makes to the gap is from HSE06 made self-consistent with it.", "Coordinates of k are in the reciprocal axes of the conventional cell."], "structure": {"cell": {"a": 7.366, "b": 4.527, "c": 11.55, "beta": 100.12}, "sites": [["Cs", "2e", 0.2044, 0.25, 0.4134], ["Cs", "2e", 0.7078, 0.25, 0.9361], ["Sn", "2e", 0.6717, 0.25, 0.3087], ["Sb", "2e", 0.1599, 0.25, 0.7908], ["H", "2e", 0.4508, 0.25, 0.207]], "relaxed_in": "r²SCAN+rVV10", "starting_structure": "a calculated one from the Alexandria database"}, "values": {"band_gap_eV": 1.01, "gap_type": "direct", "valence_top_at": "near k = (0.37, 0, −0.43)", "conduction_bottom_at": "near k = (0.37, 0, −0.43)", "least_direct_gap_eV": 1.01, "band_gap_with_spin_orbit_eV": 0.97, "least_direct_gap_with_spin_orbit_eV": 0.97}, "ground_state": {"method": "r²SCAN+rVV10", "program": "dft", "energy_above_hull_meV_per_atom": 0, "band_gap_eV": 0.72, "band_gap_with_spin_orbit_eV": 0.7, "magnetic_order": "none"}, "notes_on_the_results": {"notes": ["The valence bands are as high at the zone-boundary point k = (0.5, 0, −0.5), to within 0.01 eV."]}, "run_times": {"this_property": ["HSE06 single point with band energies (10 atoms, 50 k-points, bands at 6 k-points): 19 s on 32 vCPUs (Intel Xeon).", "HSE06 single point with band energies (10 atoms, 12 k-points, bands at 3 k-points): 17 s on 16 vCPUs (Intel Xeon).", "HSE06+SOC single point with band energies (10 atoms, 12 k-points, bands at 3 k-points): 66 s on 16 vCPUs (Intel Xeon).", "Together these used 32 vCPU-minutes."]}}